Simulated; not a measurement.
{"material": "amorphous Si₂N₂O", "defect": "Cl in place of O", "method": "These results are calculated by density functional theory, in the hybrid HSE06 unless a key names another functional. The film is modelled by 6 periodic cells, with no surface, which were chosen from 32 for a low energy, a wide gap and few dangling bonds. First the learned potential PET-MAD-S 1.6 quenched 1 from the melt at about 60 K/ps, with springs to keep hot anions from pairing; learned NEP potentials quenched 5 from the melt at about 4 K/ps and a chosen density, with springs against gas molecules, and the learned PET-MAD-S 1.6 annealed those. r²SCAN then aged each by keeping whichever of over 100 local disturbances lowered it, and r²SCAN+rVV10 relaxed it to zero stress. Plain r²SCAN then relaxed its atoms once more. Each site is a random O atom of a cell. The film only relaxes about the defect, and isn't melted or annealed with it, so an impurity that was there during growth may be bonded otherwise. Our plane-wave PAW DFT code relaxed each charge at fixed volume and spin, first in r²SCAN (500 eV) from distorted starts and from the neighbouring charges' structures, and then in HSE06 (450 eV) from the best of those, at the k-point (¼, ¼, ¼), with Γ too for the band edges. Spin–orbit coupling and zero-point motion are left out. Charged cells have Kumagai and Oba's correction, and vertical levels that of Gake et al., both in our own code, with the film's dielectric constants from perturbation theory in r²SCAN, at Γ in one to three of its cells.", "known_error": "In our tests, mostly on vacancies, H and main-group guests in oxides and nitrides, a site's thermodynamic level in HSE06 moved by 0.05 eV in VASP at the same structures (root mean square), by 0.2 in a cell four times as large, and by 0.2 with 60% more starts, which moved a mean of six sites by 0.1. Most hardly moved, and a few by 1 eV or more. Those starts moved HSE06's vertical levels by 0.4 eV, and formation energies in both HSE06 and r²SCAN by 0.2, apart from two sites in Si₃N₄. Where we compared them, HSE06's gaps of such cells lay from about 1.5 eV under measured ones (SiO₂ and AlN) to about 1 over (Nb₂O₅), so whether a level near an edge is in a real film's gap isn't settled.", "check_against_measurements": "We found no measured level of an identified defect in an amorphous nitride. In HSE06, eleven vertical levels in amorphous oxides were 0.9 eV from measured absorption, photoemission and detrapping energies (root mean square), which misses our bar of 0.6, though an absorption also has the attraction that these leave out. The error in a change was 1.2 eV, against 2.1 for predicting none. HSE06's thermodynamic levels in two silicate glasses failed against redox potentials in melts: under 80% of pairs were in order, and changes were worse than predicting none. A melt compensates each charge and these cells don't, and the errors follow the defect's charge, by about 1 eV for each unit.", "definitions": "A level is the Fermi level at which two relaxed charges are equal in energy, whatever barrier lies between them. A vertical level keeps the atoms of its first charge, and has no attraction between electron and hole. Each method's edges are its own highest filled and lowest empty levels of the same cell with nothing added. They can be tail states, and they and the film's own traps can lie on the miscoordinated atoms that a fast quench leaves. U is the level at which a charge gains an electron less that at which it loses one. It is given only at sites where every carrier is on or beside the defect, so its mean needn't be the difference of the mean levels. A carrier counts as spread if under about half of it lies in a sphere of 15 atoms' volume. So small a cell can't hold a shallow, hydrogen-like state. A state with no unpaired electron is spin-restricted. Each method has its own state of each charge, which is the lowest that it found, except that one with a spread carrier has to be 0.7 eV lower to count, and one with a carrier trapped elsewhere 0.5 eV. Charges that weren't tried can be lower, as the film itself can trap further carriers. A bond is any contact within 0.45 Å of the covalent radii's sum that no third atom bridges at over 80°. Formation energies have the Fermi level at the method's own valence edge, and exchange atoms with Cl₂ molecules and O₂ molecules. They leave out what the glass itself gained, where undoing the defect shows a gain. An atom's spin or share is that in its Voronoi cell.", "charges_tried": ["+1", "0", "−1"], "site": "5 of 6", "place_angstrom": [2.25, 6.2, 8.05], "bonds_of_the_O_that_was_there_in_r2scan": "Si at 1.62, Si at 1.64 Å", "the_host_cells_atoms_by_number_of_bonds_in_r2scan": {"N": {"2": 1, "3": 41, "4": 2}, "O": {"2": 22}, "Si": {"4": 43, "5": 1}}, "structure_before_relaxing_made_from_the_r2scan_host": {"lattice_angstrom": [[11.337, 0.254, -0.166], [0.25, 10.984, -0.148], [-0.163, -0.148, 10.613]], "positions_angstrom": {"N1": [8.77, 9.13, 2.86], "N2": [8.17, 6.69, 4.06], "N3": [2.21, 6.44, 2.21], "N4": [10.74, 3.15, 1.56], "N5": [10.92, 9.67, 0.27], "N6": [0.51, 2.91, 10.1], "N7": [9.17, 7.46, 9.51], "N8": [11.46, 5.09, 3.51], "N9": [9.17, 4.62, 10.14], "N10": [5.64, 9.97, 2.73], "N11": [2.77, 4.83, 10.33], "N12": [8.68, 7.69, 6.68], "N13": [3.48, 1.18, 2.65], "N14": [6.34, 8.63, 5.38], "N15": [10.79, 10.63, 2.88], "N16": [7.32, 0.22, 6.13], "N17": [9.13, 4.55, 5.44], "N18": [8.39, 0.29, 0.86], "N19": [7.36, 4.24, 8.06], "N20": [2.13, 9.41, 2.17], "N21": [6.39, 2.25, 1.66], "N22": [6.63, 4.73, 0.22], "N23": [3.69, 10.61, 0.24], "N24": [2.83, 3.4, 8.26], "N25": [6.66, 5.74, 5.85], "N26": [4.66, 9.15, 8.93], "N27": [-0.02, 8.02, 7.86], "N28": [7.24, 9.33, 8.19], "N29": [7.6, 2.59, 5.81], "N30": [10.2, 1.32, 5.37], "N31": [10.31, 1.21, 9.96], "N32": [4.44, 4.2, 2.03], "N33": [9.78, 2.94, 7.61], "N34": [3.45, 2.3, 0.21], "N35": [5.73, 0.41, 10.11], "N36": [-0.3, 5.66, 1.09], "N37": [4.19, 8.08, 0.94], "N38": [4.15, 10.43, 4.59], "N39": [1.0, 0.55, 1.45], "N40": [5.65, 1.64, 4.31], "N41": [7.08, 4.03, 3.27], "N42": [8.21, 1.09, 3.54], "N43": [3.41, 0.74, 8.56], "N44": [2.04, 3.66, 2.07], "O45": [8.64, 6.83, 1.38], "O46": [0.62, 1.98, 3.82], "O47": [2.84, 9.79, 6.75], "O48": [6.75, 6.8, 8.35], "O49": [4.02, 7.91, 3.65], "O50": [6.67, 9.06, 0.22], "O51": [5.06, 2.29, 6.97], "O52": [0.52, 1.46, 7.72], "O53": [2.27, 8.54, 9.3], "O54": [2.73, 1.44, 6.12], "O55": [5.36, 10.58, 6.89], "O56": [0.43, 7.13, 10.02], "O57": [11.25, 7.84, 2.88], "O58": [0.29, 3.57, 5.98], "O59": [11.05, 6.5, 5.73], "O60": [10.46, 8.98, 5.14], "O61": [1.41, 10.69, 4.75], "O62": [4.72, 5.31, 7.98], "O63": [9.66, 9.9, 8.8], "O64": [7.69, 2.3, 9.94], "O65": [6.42, 7.59, 2.35], "Si66": [3.5, 2.73, 1.89], "Si67": [10.39, 7.86, 6.36], "Si68": [8.01, 7.57, 2.63], "Si69": [0.58, 3.35, 2.93], "Si70": [7.11, 1.43, 0.35], "Si71": [10.76, 5.04, 5.11], "Si72": [2.3, 3.22, 9.9], "Si73": [8.93, 10.81, 2.35], "Si74": [6.29, 5.47, 7.53], "Si75": [9.74, 10.73, 10.17], "Si76": [7.59, 3.95, 9.79], "Si77": [2.58, -0.01, 1.77], "Si78": [4.69, 0.44, 3.59], "Si79": [3.08, 7.94, 2.29], "Si80": [6.16, 4.05, 1.64], "Si81": [10.33, 8.99, 3.55], "Si82": [6.17, 1.63, 5.98], "Si83": [8.44, 3.68, 6.85], "Si84": [0.15, 1.75, 0.7], "Si85": [1.32, 7.36, 8.69], "Si86": [10.75, 4.36, 0.34], "Si87": [8.49, 1.17, 5.27], "Si88": [0.49, 6.15, 2.53], "Si89": [9.52, 6.41, 0.11], "Si90": [6.78, 9.85, 6.6], "Si91": [10.94, 2.48, 6.42], "Si92": [6.19, 9.74, 9.46], "Si93": [2.82, 10.85, 5.51], "Si94": [10.83, 2.22, 8.73], "Si95": [7.42, 7.27, 5.51], "Si96": [6.92, 2.29, 3.3], "Si97": [4.01, 0.77, 10.15], "Si98": [7.69, 5.04, 4.53], "Si99": [-0.05, 0.58, 4.32], "Si100": [3.54, 8.89, 10.19], "Si101": [3.5, 2.04, 7.45], "Si102": [8.02, 7.8, 8.29], "Si103": [5.09, 9.05, 4.19], "Si104": [0.59, 9.96, 1.65], "Si105": [10.56, 8.5, 9.36], "Si106": [3.0, 5.06, 1.48], "Si107": [4.04, 10.19, 7.76], "Si108": [3.27, 5.05, 8.63], "Si109": [5.71, 8.76, 1.49], "Cl110": [2.25, 6.2, 8.05]}}, "gap_in_hse06_ev": 4.71, "gap_in_r2scan_ev": 3.81, "levels": [{"charges": "+1/0", "above_valence_edge_in_hse06_ev": 3.7, "below_conduction_edge_in_hse06_ev": 1.01, "above_valence_edge_in_r2scan_ev": 2.96, "notes_on_hse06": ["Here the spin changes on the atoms beside the Cl, and hardly on the Cl itself."]}, {"charges": "0/−1", "above_valence_edge_in_hse06_ev": 3.24, "below_conduction_edge_in_hse06_ev": 1.47, "above_valence_edge_in_r2scan_ev": 2.72, "notes_on_hse06": ["Here the spin changes on the atoms beside the Cl, and hardly on the Cl itself."]}, {"charges": "+1/−1", "above_valence_edge_in_hse06_ev": 3.47, "below_conduction_edge_in_hse06_ev": 1.24, "above_valence_edge_in_r2scan_ev": 2.84}], "vertical_levels": [{"from_charge": "0", "to_charge": "+1", "above_valence_edge_in_hse06_ev": 1.13, "below_conduction_edge_in_hse06_ev": 3.58}, {"from_charge": "0", "to_charge": "−1", "above_valence_edge_in_hse06_ev": 4.76, "below_conduction_edge_in_hse06_ev": -0.04, "notes_on_hse06": ["Here it lies within the conduction band."]}], "u_by_charge_in_hse06_ev": {"0": -0.46}, "states_in_hse06": [{"charge": "+1", "unpaired_electrons": 0, "lowest_of_the_charges_tried_at_fermi_levels": "below 3.47 eV", "formation_energy_in_hse06_ev": 1.71, "formation_energy_in_r2scan_ev": 2.34, "correction_included_in_hse06_ev": 0.29, "bonds_of_the_added_Cl": "Si at 2.00 Å", "unpaired_electrons_tried_in_either_method": [0], "starts": {"HSE06": 1, "r²SCAN": 9}, "largest_force_ev_per_angstrom": 0.011, "relaxed_positions_of_atoms_that_moved_over_0.15_angstrom": {"N9": [8.96, 4.62, 10.26], "N11": [3.02, 4.79, 10.52], "N22": [6.1, 4.41, -0.12], "N24": [3.34, 3.3, 8.58], "N32": [4.41, 4.1, 2.19], "N34": [3.36, 2.22, 0.33], "O51": [5.21, 2.19, 7.04], "O54": [2.84, 1.45, 6.23], "O62": [4.94, 5.27, 8.15], "Si76": [7.5, 3.86, 9.67], "Si80": [6.03, 3.92, 1.64], "Si85": [1.27, 7.49, 8.61], "Si101": [3.67, 1.95, 7.57], "Si106": [3.0, 5.02, 1.64], "Si108": [4.42, 4.47, 9.46], "Cl110": [2.27, 6.17, 7.5]}}, {"charge": "0", "unpaired_electrons": 1, "carriers": "on or beside the defect", "formation_energy_in_hse06_ev": 5.42, "formation_energy_in_r2scan_ev": 5.3, "bonds_of_the_added_Cl": "Si at 2.04, Si at 2.54 Å", "atoms_with_most_spin": [{"atom": "Si108", "spin": 0.57, "from_the_added_atom_angstrom": 2.5, "bonds": "O at 1.66, N at 1.81, N at 1.88, Cl at 2.54 Å"}, {"atom": "N11", "spin": 0.14, "from_the_added_atom_angstrom": 3.4, "bonds": "Si at 1.70, Si at 1.73, Si at 1.88 Å"}, {"atom": "O62", "spin": 0.11, "from_the_added_atom_angstrom": 2.9, "bonds": "Si at 1.60, Si at 1.66 Å"}], "other_minima": [{"uncorrected_energy_over_this_in_hse06_ev": -0.45, "unpaired_electrons": 1, "carriers": "some trapped elsewhere in the film"}], "unpaired_electrons_tried_in_either_method": [1], "starts": {"HSE06": 2, "r²SCAN": 14}, "largest_force_ev_per_angstrom": 0.019, "relaxed_positions_of_atoms_that_moved_over_0.15_angstrom": {"N24": [3.03, 3.41, 8.39], "N27": [-0.13, 8.19, 7.84], "O62": [4.84, 5.03, 7.62], "Si74": [6.37, 5.41, 7.4], "Si85": [1.21, 7.55, 8.63], "Si108": [3.79, 4.96, 8.91], "Cl110": [2.22, 6.26, 7.4]}}, {"charge": "−1", "unpaired_electrons": 0, "carriers": "on or beside the defect", "lowest_of_the_charges_tried_at_fermi_levels": "above 3.47 eV", "formation_energy_in_hse06_ev": 8.66, "formation_energy_in_r2scan_ev": 8.02, "correction_included_in_hse06_ev": 0.15, "bonds_of_the_added_Cl": "Si at 2.03 Å", "unpaired_electrons_tried_in_either_method": [0, 2], "starts": {"HSE06": 1, "r²SCAN": 15}, "largest_force_ev_per_angstrom": 0.011, "relaxed_positions_of_atoms_that_moved_over_0.15_angstrom": {"N3": [2.19, 6.45, 2.36], "N11": [2.42, 4.85, 10.63], "N24": [3.07, 3.44, 8.39], "N25": [6.8, 5.74, 5.68], "N27": [-0.13, 8.22, 7.83], "N44": [2.12, 3.62, 2.38], "O48": [6.67, 6.74, 8.18], "O56": [0.33, 7.13, 9.89], "O62": [4.86, 4.94, 7.28], "Si72": [2.35, 3.36, 9.95], "Si74": [6.39, 5.39, 7.3], "Si85": [1.21, 7.54, 8.61], "Si98": [7.81, 5.06, 4.42], "Si106": [2.93, 5.02, 1.63], "Si108": [4.03, 5.0, 8.74], "Cl110": [2.23, 6.38, 7.3]}}]}